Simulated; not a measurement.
{"formula": "BaPu2Se4", "space_group": "Cmcm", "property": "electric field gradients and quadrupole couplings", "method": {"name": "r²SCAN+rVV10", "program": "dft", "known_error": "In our tests on 74 crystals, none a known magnet or with a U, 83 quadrupole couplings lay typically 10% from the measured ones, but small ones can be far off, and in four salts with nearly degenerate d orbitals Fe's Mössbauer splittings were mostly 1.6 to 3 times too large."}, "notes": ["The gradients are for atoms at rest. Vzz is the tensor's principal value of largest size. A coupling is the size of eQVzz/h, for the isotope's tabulated quadrupole moment Q (Stone, IAEA, INDC(NDS)-0833, 2021). A site's number counts its element's sites in the structure's order.", "Spin–orbit coupling is left out, which can move the gradients at and beside Pu. In our tests it moved some heavy elements' by next to nothing, and Bi's in Bi₂Se₃ by over half.", "The remaining notes are on the crystal's structure and ground state.", "A partly filled 5f shell has several states in r²SCAN, and a calculation can end in one that is up to 0.1 eV per atom above the lowest, with another gap and another ranking of the magnetic orders.", "r²SCAN puts the filled 5f levels of plutonium too high and the empty ones too low, so the real gap may be much wider than r²SCAN's.", "The ground state's two gaps alone don't show whether spin–orbit coupling has inverted the bands.", "With spin–orbit coupling a gap in r²SCAN+rVV10 is usually too narrow, unless the bands are inverted, so it needn't be nearer the real one than the gap without.", "r²SCAN+rVV10 can choose the wrong magnetic order, or give one to a crystal that really has none."], "caution": "The crystal's structure or ground state is in some doubt; see the notes after the results.", "values": {"sites": {"Ba": {"Vzz_1e21_V_per_m2": 7.25, "asymmetry": 0.1, "Vzz_axis": "along c", "isotope": "137Ba", "quadrupole_coupling_size_MHz": 41.4, "highest_NQR_line_MHz": 20.7}, "Pu": {"Vzz_1e21_V_per_m2": null}, "Se1": {"Vzz_1e21_V_per_m2": -2.57, "asymmetry": 0.38}, "Se2": {"Vzz_1e21_V_per_m2": -3.33, "asymmetry": 0.11}, "Se3": {"Vzz_1e21_V_per_m2": -3.08, "asymmetry": 0.42}}}, "structure": {"cell": {"a": 4.286, "b": 13.977, "c": 14.19}, "sites": [["Ba", "4c", 0, 0.1116, 0.25], ["Pu", "8f", 0, 0.3665, 0.0658], ["Se", "4a", 0, 0, 0], ["Se", "4c", 0, 0.4432, 0.25], ["Se", "8f", 0, 0.2669, 0.6142]], "relaxed_in": "r²SCAN+rVV10", "starting_structure": "a calculated one from the Alexandria database"}, "ground_state": {"method": "r²SCAN+rVV10", "program": "dft", "energy_above_hull_meV_per_atom": 21, "magnetic_order": "ferrimagnetic"}, "notes_on_the_results": {"notes": ["In 10²¹ V/m², Vzz comes out as −12.9 (asymmetry 0.41) at Pu. That isn't given as a value, since the f shell may be partly filled, and this calculation can't be relied on for which of its orbitals are filled.", "Among the atoms of Ba, Vzz lies along 2 different directions.", "The gradients are those of the magnetic state, whose order, uneven filling of the orbitals or slight distortion can give a site a gradient or an asymmetry that the structure's symmetry forbids. Where it makes a site's atoms differ, the largest is given. Vzz runs from −12.9 to −10.4 at Pu, from −2.57 to −2.30 at Se1 and from −3.08 to −2.79 at Se3. An NQR line leaves out the hyperfine field of that order, which would split it.", "The remaining notes are on the crystal's structure and ground state.", "The crystal lies 21 meV per atom above another structure of this formula, one built by analogy with a form of BaLu₂Se₄, in space group Pnma.", "The ground state's moments on plutonium are the spins alone, without the orbital moments that spin–orbit coupling brings. The real moments on plutonium, and their order, may be quite different, or they may vanish.", "Relaxing the crystal in its magnetic order failed or led to another order, so its structure is not its own minimum.", "A distortion to a lower symmetry strains the crystal by up to 0.5% and shifts atoms by up to 0.04 Å, which is averaged out in the structure that is given."]}, "run_times": {"this_property": ["r²SCAN+rVV10 single point with electric field gradients, with its SCF unconverged, 2 runs (28 atoms, 120 k-points, spin-polarised): 86 min to 2.7 h each on 16 vCPUs (Intel Xeon).", "r²SCAN+rVV10 single point with electric field gradients (28 atoms, 120 k-points, spin-polarised): 2.4 h on 32 vCPUs (Intel Xeon).", "Together these used 143 vCPU-hours."]}}